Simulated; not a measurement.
{"material": "amorphous Nb₅₁Ti₄₉ oxide", "family": "optical oxide films and glasses", "design": {"base": "Ti", "second": "Nb", "second_percent": 51, "third": null, "third_percent": 0, "fourth": null, "fourth_percent": 0}, "nominal_atomic_percent": {"Nb": 15.67, "O": 69.28, "Ti": 15.05}, "method": "One cell of this glass, which learned potentials quenched from the melt and DFT then relaxed. One cell's values scatter about the glass's. Springs kept the hot anions from pairing. So fast a quench leaves more disorder than a real glass has, and the composition may really crystallise or unmix. VASP then calculated the cells in r²SCAN+rVV10 at one k-point, without spin. A cell counts as relaxed if no force is over 0.15 eV/Å. A learned potential proposes how the ions follow a strain or a field, and directions in which it slides are pinned. That can leave one cell's modulus a fifth too high. The moduli are Voigt's averages, an upper bound. Neighbours are counted within 1.32 times the cation's usual distance to its three nearest anions, and their means are over the cations. The mean bond length averages each kind of bond's median. The formation energy is from the elements' crystals and molecules, whose runs had their own cutoff and k-meshes, with no correction. The electrons' responses are plain r²SCAN's. The spectrum is of independent electrons on a finer mesh, with the empty bands raised by HSE06's shift. Tauc's line is fitted where α is 30,000 to 200,000 per cm, and no gap is given where it ends well below the cells' lowest transitions. The index is at 633 nm, from ε∞ in a finite field, with that spectrum's dispersion.", "check_against_measurements": {"summary": "Against measurements on dense films and bulk glasses of oxides and oxynitrides, this method's mean error, and its root-mean-square error in a change, were: density 1% low and 5% (45 cases); Young's modulus 18% low and 21% (29 cases); index 1% high and 3% (34 cases); dielectric constant κ 3% low and 37% (76 cases); Tauc gap 13% low and 23% (31 cases, and 1 with no value). Over amorphous materials of all sorts, they were 1% high and 2% for 50 bond lengths, and 1% high and 13% for 53 coordination numbers. No formation energy or thermal conductivity was compared.", "properties": {"density": {"bar": "met", "least_change_taken_as_resolved": "12%"}, "Young's modulus": {"bar": "missed, with an error in a change of 21% (23% among films), against a bar of 11% and 64% for predicting no change", "least_change_taken_as_resolved": "26%"}, "refractive index": {"bar": "missed, with an error in a change of 4.1% among films, against a bar of 3.5% and 19% for predicting no change", "least_change_taken_as_resolved": "7%"}, "dielectric constant κ": {"bar": "missed, with an error in a change of 37% (45% among films), against a bar of 15% and 90% for predicting no change", "least_change_taken_as_resolved": "57%"}, "Tauc gap": {"bar": "missed, with an error in a change of 23%, against a bar of 9% and 39% for predicting no change", "least_change_taken_as_resolved": "26%"}, "mean bond length": {"bar": "missed, with an error in a change of 2.7% among films, against a bar of 2% and 22% for predicting no change", "least_change_taken_as_resolved": "4%"}, "mean coordination number": {"bar": "missed, with an error in a change of 13% (15% among films), against a bar of 10% and 69% for predicting no change", "least_change_taken_as_resolved": "17%"}}}, "atoms_in_the_cell": {"Nb": 16, "O": 70, "Ti": 15}, "density_g_per_cm3": 4.261, "youngs_modulus_gpa": 83.48, "mean_coordination": 5.581, "mean_bond_length_angstrom": 1.942, "formation_energy_ev_per_atom": -3.051, "static_dielectric_constant": 31.974, "refractive_index": 2.325, "tauc_gap_ev": 4.101, "bulk_modulus_gpa": 81.391, "shear_modulus_gpa": 31.406, "electronic_dielectric_constant": 5.092, "hse06_gap_between_levels_at_gamma_ev": 4.142, "failures": [], "structure_from_the_learned_potential": {"cubic_cell_side_angstrom": 10.949, "positions_angstrom": {"Nb": [[0.709, 1.674, 9.729], [1.741, 8.254, 9.69], [4.348, 2.133, 6.298], [7.967, 5.775, 4.599], [1.046, 8.855, 2.254], [0.271, 5.15, 10.29], [7.116, 9.313, 10.168], [5.371, 9.985, 4.389], [3.751, 5.259, 0.405], [0.675, 5.3, 4.548], [8.091, 2.048, 6.928], [4.237, 8.358, 1.493], [5.79, 3.372, 8.808], [8.164, 5.99, 8.078], [9.544, 1.075, 3.935], [7.215, 6.676, 0.975]], "O": [[9.902, 5.262, 3.993], [2.497, 8.38, 7.306], [8.706, 2.502, 0.455], [4.85, 7.169, 7.712], [5.226, 0.83, 5.365], [7.921, 7.711, 7.456], [5.772, 10.899, 2.622], [2.228, 7.949, 3.325], [8.129, 1.286, 5.153], [7.274, 7.257, 10.077], [9.539, 2.568, 2.902], [7.228, 0.112, 0.057], [9.359, 9.904, 6.557], [3.384, 9.12, 9.58], [1.897, 4.718, 3.269], [0.32, 0.618, 7.603], [6.263, 5.987, 5.426], [1.301, 2.871, 8.292], [5.791, 9.796, 8.899], [6.679, 2.418, 2.088], [4.342, 4.037, 7.307], [9.171, 10.514, 2.966], [4.862, 4.543, 10.034], [0.976, 4.001, 5.822], [4.138, 8.855, 5.433], [8.044, 8.546, 1.189], [7.826, 3.092, 8.742], [7.554, 4.282, 3.647], [1.54, 9.895, 5.569], [1.374, 6.496, 9.283], [10.903, 3.256, 10.399], [4.613, 1.785, 8.343], [2.465, 1.508, 6.082], [2.258, 0.476, 9.125], [6.194, 2.264, 10.333], [0.813, 6.971, 5.372], [7.256, 9.448, 4.2], [6.213, 9.531, 6.327], [4.236, 0.518, 0.097], [3.735, 10.571, 7.362], [8.826, 9.376, 9.412], [3.376, 6.269, 5.648], [2.942, 9.748, 1.443], [6.477, 5.172, 8.13], [4.086, 3.281, 4.776], [8.678, 5.319, 6.428], [4.141, 4.464, 1.996], [2.001, 1.951, 3.166], [0.997, 10.644, 2.83], [4.996, 8.445, 3.155], [8.139, 0.632, 8.103], [5.383, 6.533, 1.155], [0.118, 1.24, 5.0], [0.55, 9.32, 8.583], [9.774, 2.796, 6.854], [4.087, 1.968, 1.997], [2.159, 4.544, 10.874], [0.819, 8.666, 0.319], [10.764, 5.851, 0.839], [6.35, 2.78, 6.756], [3.469, 10.818, 3.809], [1.562, 1.313, 0.472], [7.875, 4.977, 0.922], [9.977, 0.792, 9.788], [7.639, 6.873, 2.909], [9.637, 5.607, 9.168], [3.039, 7.101, 0.486], [10.368, 8.195, 2.818], [5.544, 9.019, 0.456], [8.783, 7.672, 4.868]], "Ti": [[9.849, 10.375, 8.261], [7.993, 8.872, 5.993], [1.87, 10.276, 7.346], [4.03, 0.113, 9.315], [4.704, 8.927, 7.32], [3.229, 3.361, 3.187], [1.924, 0.433, 4.442], [8.568, 8.66, 2.976], [4.848, 5.719, 6.614], [8.099, 3.428, 2.014], [2.725, 0.734, 1.712], [0.662, 2.412, 6.683], [5.717, 1.097, 1.293], [2.445, 7.834, 5.492], [8.053, 1.658, 10.088]]}}, "structure_relaxed_by_dft": {"cubic_cell_side_angstrom": 10.901, "positions_angstrom": {"Nb": [[0.841, 1.427, 9.687], [1.409, 8.146, 9.69], [4.57, 2.079, 6.087], [8.083, 5.62, 4.845], [0.909, 8.904, 2.368], [0.031, 4.872, 10.566], [7.268, 9.423, 10.209], [5.209, 9.901, 3.919], [3.547, 5.177, 0.526], [0.986, 5.394, 4.936], [8.338, 2.613, 6.801], [3.96, 8.384, 0.913], [5.593, 3.435, 8.701], [8.007, 5.949, 8.345], [9.684, 1.023, 3.805], [6.872, 6.783, 0.763]], "O": [[10.118, 5.126, 4.667], [2.469, 8.384, 7.458], [8.708, 2.697, 0.184], [4.82, 7.19, 7.656], [5.242, 0.622, 5.244], [8.396, 7.187, 7.049], [5.878, 0.067, 2.469], [1.905, 8.054, 3.622], [8.471, 1.72, 5.134], [7.368, 7.187, 9.695], [9.552, 2.38, 2.655], [7.466, 0.198, 0.066], [9.364, 9.92, 6.266], [3.225, 8.623, 9.975], [1.944, 4.736, 3.441], [0.474, 0.611, 7.615], [6.249, 5.896, 5.373], [1.726, 2.635, 8.425], [5.726, 9.968, 9.064], [6.817, 2.623, 1.872], [4.312, 4.088, 7.154], [8.827, 10.413, 3.082], [4.492, 4.216, 10.027], [1.449, 4.123, 6.171], [4.331, 8.883, 5.45], [8.186, 8.485, 0.867], [7.653, 3.274, 8.756], [7.892, 4.544, 3.412], [1.733, 9.93, 5.628], [1.119, 6.333, 9.605], [10.889, 3.133, 10.069], [4.398, 1.891, 8.18], [2.611, 1.491, 6.019], [2.368, 0.185, 9.252], [6.036, 1.914, 10.051], [0.805, 7.103, 5.748], [6.979, 9.229, 4.28], [6.636, 9.222, 6.818], [4.238, 0.278, 0.237], [3.863, 10.487, 7.512], [8.644, 9.363, 8.951], [3.269, 6.302, 5.549], [2.562, 9.711, 1.44], [6.243, 5.21, 8.148], [4.217, 3.207, 4.606], [8.271, 4.612, 6.529], [4.24, 4.597, 2.073], [2.042, 1.959, 3.066], [0.553, 10.603, 3.153], [4.577, 8.571, 2.739], [8.367, 0.994, 7.92], [5.001, 6.57, 0.392], [0.261, 1.47, 5.016], [0.402, 9.265, 8.495], [10.136, 2.879, 7.14], [4.148, 2.123, 1.808], [1.849, 4.462, 0.44], [0.564, 8.601, 0.351], [9.96, 4.947, 1.173], [6.314, 2.635, 6.724], [3.352, 10.855, 3.532], [1.533, 1.277, 0.534], [7.382, 5.037, 0.683], [9.988, 0.678, 9.763], [7.091, 7.103, 2.567], [9.537, 5.429, 9.244], [2.717, 6.944, 1.067], [10.141, 8.114, 2.642], [5.779, 8.76, 0.412], [8.637, 7.453, 4.536]], "Ti": [[9.751, 10.477, 8.003], [8.065, 8.719, 5.897], [1.976, 10.204, 7.484], [4.337, 0.352, 9.273], [4.922, 8.936, 7.267], [3.196, 3.407, 3.135], [1.873, 0.541, 4.5], [8.372, 8.579, 2.804], [4.787, 5.76, 6.512], [8.319, 3.677, 1.719], [2.863, 0.729, 1.679], [1.011, 2.456, 6.8], [5.767, 1.365, 1.18], [2.404, 7.969, 5.584], [8.1, 1.697, 9.832]]}}, "run_times": ["melt and quench on the learned potential PET-MAD-S 1.6 (with VASP's single points, to correct its pressure), 6 runs (101 to 104 atoms): 4,523 to 9,401 s each on 4 vCPUs (AMD EPYC, Intel Xeon).", "r²SCAN+rVV10 relaxation in VASP, 6 runs (101 to 104 atoms): 862 to 3,298 s each on 16 vCPUs (AMD EPYC, Intel Xeon).", "r²SCAN response to a field in VASP, 4 runs (101 to 104 atoms): 2,591 to 4,402 s each on 16 vCPUs (AMD EPYC).", "r²SCAN+rVV10 force constants in VASP, 4 runs (101 to 104 atoms): 786 to 1,187 s each on 16 vCPUs (AMD EPYC).", "r²SCAN+rVV10 elastic constants in VASP, 6 runs (101 to 104 atoms): 1,039 to 4,014 s each on 16 vCPUs (AMD EPYC, Intel Xeon).", "HSE06 levels in VASP, 4 runs (101 to 104 atoms): 226 to 359 s each on 16 vCPUs (AMD EPYC).", "r²SCAN optical spectrum in VASP, 4 runs (101 to 104 atoms): 888 to 1,083 s each on 16 vCPUs (AMD EPYC, Intel Xeon)."]}